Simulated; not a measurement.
{"formula": "Ca2Pt6As", "space_group": "C2/m", "property": "relaxed structure and formation energy", "method": {"name": "r²SCAN", "program": "our DFT code", "known_error": "On alloys and other crystals with few anions or none in our tests, it missed measured formation enthalpies by 0.05 eV per atom and volumes by 1.5% on average. Its competing phases and elements may have used any of our builds. Put on one zero, their energies agreed within 0.13 meV per atom in nine of ten, but about one magnetic run in fifty ended in another state."}, "notes": ["A learned potential took the relaxation's first steps, and DFT finished it. No distortion of lower symmetry was looked for, except any that an order of spins or orbitals brings, so the crystal may be unstable against one.", "The values with spin–orbit coupling rest on a further run, with no atom moved. All the others leave it out. In our tests on six compounds, our DFT code and VASP differed by 0.01 eV per atom on average in the coupling's effect on the formation energy.", "The hull is built from a list of measured and predicted phases of these elements, in the same method. Most of those were relaxed by a learned potential and then loosely by DFT, which in a few left the potential's cell as it was.", "In our tests the cohesive energies of 22 transition metals missed by 0.4 eV per atom on average, and a compound carries its elements' errors in proportion.", "The states at the Fermi level are averaged over about 0.1 eV.", "A label such as Pt1 counts that element's sites, in the structure's order.", "The formation energy is relative to fcc Ca, fcc Pt and black As (not its usual form).", "Our list of phases has no other structure of this formula, so none was compared."], "structure": {"cell": {"a": 9.648, "b": 5.572, "c": 6.233, "beta": 104.18}, "sites": [["Ca", "4i", 0.358, 0, 0.142], ["Pt", "4i", 0.117, 0, 0.6909], ["Pt", "8j", 0.1392, 0.2555, 0.3115], ["As", "2a", 0, 0, 0]], "relaxed_in": "r²SCAN", "before_relaxation": {"source": "a calculated one from the Alexandria database", "space_group": "C2/m", "cell": {"a": 9.777, "b": 5.635, "c": 6.238, "beta": 104.44}, "sites": [["Ca", "4i", 0.3578, 0, 0.1462], ["Pt", "4i", 0.1175, 0, 0.6908], ["Pt", "8j", 0.1386, 0.2575, 0.3108], ["As", "2a", 0, 0, 0]]}}, "values": {"formation_energy_eV_per_atom": -0.772, "energy_above_hull_meV_per_atom": 48, "cohesive_energy_eV_per_atom": 5.34, "band_gap_eV": 0.0, "states_at_fermi_level_per_eV_per_atom": 0.47, "unenhanced_sommerfeld_coefficient_mJ_per_K2_per_mol_of_atoms": 1.1, "density_g_per_cm3": 13.55, "volume_Å3_per_atom": 18.05, "magnetic_order": "none", "formation_energy_with_spin_orbit_eV_per_atom": -0.731, "band_gap_with_spin_orbit_eV": 0.0, "states_at_fermi_level_with_spin_orbit_per_eV_per_atom": 0.49, "dimensions_of_bonding": 3, "is_polar": false, "nearest_neighbours_Å": {"Pt–As": 2.46, "Ca–Pt": 2.95}, "neighbours": {"Ca": "11 Pt (9 at 2.95 to 3.18 and 2 at 3.66 Å), 3 As (2 at 3.32 and 1 at 3.35 Å) and 3 Ca (1 at 3.61 and 2 at 3.67 Å)", "Pt1": "1 As at 2.46 Å, 7 Pt (2 at 2.72, 2 at 2.81 and 3 at 2.85 Å) and 3 Ca (2 at 2.96 and 1 at 3.18 Å)", "Pt2": "1 As at 2.51 Å, 6 Pt at 2.72 to 2.85 Å and 4 Ca (3 at 2.95 to 3.14 and 1 at 3.66 Å)", "As": "6 Pt (2 at 2.46 and 4 at 2.51 Å) and 6 Ca (4 at 3.32 and 2 at 3.35 Å)"}, "lowest_mixture_of_other_formulas": [{"formula": "CaPt3", "space_group": "R-3m", "share_of_atoms": 0.741, "formation_energy_eV_per_atom": -0.824, "structure_is_by_analogy": true}, {"formula": "CaPt4As6", "space_group": "C2/c", "share_of_atoms": 0.204, "formation_energy_eV_per_atom": -0.748, "structure_is_by_analogy": true}, {"formula": "CaPt2", "space_group": "Fd-3m", "share_of_atoms": 0.056, "formation_energy_eV_per_atom": -1.024, "structure_is_from": "the Materials Project"}], "energy_above_that_mixture_meV_per_atom": 48}, "notes_on_the_results": {"notes": ["Through its 3 As, Ca shares edges with 3 Ca, and corners with 9 Ca (Ca–As–Ca 113 to 180°). That count leaves out Pt.", "No lower state came from starting with parallel spins."]}, "run_times": {"relaxation_and_ground_state": ["The learned potential PET-MAD, first guess at the structure, which DFT may not use (9 atoms): 15 s on 4 vCPUs (AMD EPYC).", "Our DFT code, r²SCAN single point, 2 runs (9 atoms): 14 s (4×4×4 k-mesh, spin-polarised) and 15 s (240 k-points, light settings) on 4 vCPUs (AMD EPYC).", "Our DFT code, r²SCAN single point, 3 runs (9 atoms): from 8 s (240 k-points, spin-polarised, light settings) to 10 s (540 k-points) on 16 vCPUs (AMD EPYC), summing to 28 s.", "Our DFT code, r²SCAN relaxation (9 atoms, 245 k-points, 5 steps): 10 s on 16 vCPUs (AMD EPYC).", "Our DFT code, r²SCAN single point with band energies (9 atoms, 294 k-points, bands at 375 k-points): 21 s on 16 vCPUs (AMD EPYC).", "Our DFT code, r²SCAN single point with density of states (9 atoms, 135 k-points, 1,080-point k-mesh for the density of states): 15 s on 16 vCPUs (AMD EPYC).", "Our DFT code, r²SCAN+SOC single point with density of states (9 atoms, 135 k-points, 1,080-point k-mesh for the density of states): 44 s on 16 vCPUs (AMD EPYC).", "Together these used 34 vCPU-minutes."]}}